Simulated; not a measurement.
{"formula": "LiCmSe2", "space_group": "I4_1/amd", "property": "band gap", "method": {"name": "HSE06, without phonons or spin–orbit coupling, but for the values that name the coupling", "program": "dft", "known_error": "We have no test on such magnets, and in our tests on four magnetic dioxides of actinides HSE06 missed the measured gap by 0.3 eV on average."}, "notes": ["Whether the gap is direct is judged in the zone of the magnetic cell, which is twice as large as the crystal's primitive cell and folds its bands.", "That is with the moments along c, and is only an estimate, since a magnet's band edges may be other states in the two methods.", "The remaining notes are on the crystal's structure and ground state.", "Nearly all the compounds of Cm from which the hull is built are copies of like elements' compounds, so a missing competing phase is likelier than usual.", "r²SCAN can choose the wrong magnetic order, or give one to a crystal that really has none."], "structure": {"origin_choice": 2, "cell": {"a": 5.785, "c": 11.763}, "sites": [["Li", "4a", 0, 0.75, 0.125], ["Cm", "4b", 0, 0.25, 0.375], ["Se", "8e", 0, 0.25, 0.1276]], "relaxed_in": "r²SCAN", "starting_structure": "a calculated one, made by putting other elements into a structure from the Materials Project or the Crystallography Open Database, with its cell estimated from like compounds, by learned potentials and a fit to DFT's volumes"}, "values": {"band_gap_eV": 2.48, "gap_type": "indirect, but nearly direct", "least_direct_gap_eV": 2.51, "band_gap_with_spin_orbit_eV": 2.19}, "ground_state": {"method": "r²SCAN", "program": "dft", "energy_above_hull_meV_per_atom": 10, "band_gap_eV": 2.08, "band_gap_with_spin_orbit_eV": 1.78, "magnetic_order": "antiferromagnetic"}, "notes_on_the_results": {"notes": ["The gap with spin–orbit coupling is HSE06's, less the 0.29 eV that the coupling takes from the gap in r²SCAN on this structure.", "The remaining notes are on the crystal's structure and ground state.", "The crystal lies 10 meV per atom above another structure of this formula, one built by analogy with a form of LiPuSe₂, in space group R-3m."]}, "run_times": {"this_property": ["HSE06 single point with band energies (16 atoms, 25 k-points, bands at 7 k-points, spin-polarised): 7.1 min on 16 vCPUs (Intel Xeon).", "PBEsol+U single point (16 atoms, 15 k-points, spin-polarised): 15 s on 4 vCPUs (Intel Xeon).", "HSE06 single point (16 atoms, 25 k-points, spin-polarised): 2.0 min on 16 vCPUs (AMD EPYC).", "Together these used 2.4 vCPU-hours."]}}